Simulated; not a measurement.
{"step": "AlH3(N(CH3)3)* → AlH2(N(CH3)3)* + H*", "covered_by": "PF3*, 3 in the cell, or 2.9 a nm²", "face": "IrAl(110)", "about": "Part of a network of reactions for the thermal atomic layer deposition of IrAl on itself. The slab was cut from the crystal at rev-vdW-DF2's lattice (a = 3.006 Å), and is 6.5 Å thick, with its lowest 50% of atoms held and Al and Ir outermost. In rev-vdW-DF2 it had the lowest surface energy, by only 1 to 3%, of 8 endings of 5 low-index faces that aren't polar, each in its smallest cell, at chemical potentials midway between those of the film's equilibria with its two neighbouring solids. In rev-vdW-DF2's tests of this slab with Cl, CO and an adatom, a finer k-mesh than the energies' moved an energy of adsorption by up to 0.04 eV (2.2%), a wider cell (where the site was the same) by 0.02 eV (1.0%), and more held layers by 0.08 eV (4.1%), where the percentages are of those energies' mean size.", "method": "Plane-wave PAW DFT in our DFT code. rev-vdW-DF2 made the structures and vibrations, from starts that learned potentials proposed, and r²SCAN+rVV10, optB88-vdW and RPBE are single points on those structures. optB88-vdW is close kin to rev-vdW-DF2, so their agreement shows little. RPBE has no dispersion, so it binds large fragments too weakly, to the slab and to each other. A star marks what is adsorbed. Energies are electronic, with no zero-point energy unless they say so. PET-MAD ran with D3 dispersion. The slab is Al32Ir32, with its lowest 32 atoms held, in a cell of 1.02 nm² by 25 Å, with a dipole correction. Its k-mesh is 2×2 shifted for structures and 3×3 for energies, which are extrapolated from a Gaussian smearing of 0.2 eV. Each energy had a search for lower electronic states. rev-vdW-DF2's also tested for a magnet, and the other methods have spin only where it found one. In a bond or a structure the slab's atoms are marked (s) and the layer's (l), and z is from the slab's highest atom under the layer alone. Atoms count as bonded within 1.22 times the sum of their covalent radii plus 0.1 Å, and hollows of different stacking aren't told apart. Wavenumbers are with the slab held still, so by the reduced mass the stretch of a bond to one of its atoms is too low, by up to about half where that atom is much the lighter. The layer is held still too, so the stretch of a heavy atom's bond to one of its light atoms can be several times too low. The layer's copies are spectators, and whatever the equation names is added to them. Every structure has that same count, which stay whole on the slab but are arranged anew, and its energy is taken against the layer alone, as its own search arranged it, which needn't be the lowest way. What is added can squeeze the spectators into the rest of a small cell, which can cost more than on a wide face at this coverage. Only a metal atom that is added, bare or in a complex, may bond to spectators, and not if one of its ligands is their like. Any other bond to one counts as another species, and so as another step. Whether such a layer would form, or last at a process's temperature, isn't tested here. Each reactant and product is at its lowest found, in a cell of its own with the whole layer. But AlH3(N(CH3)3)* was sought by landing the free molecule, so a lower form may lie behind a barrier. A path may pass through such a form, and the values still count from the given one.", "the_layer_alone_in_rev-vdW-DF2": {"copies_by_their_bonds": {"P to 1 Ir": 3}}, "search": "The learned potential PET-MAD began 18 scans and 40 guesses with the bonds half made, tried tops in 96 further arrangements of the spectators, and refined the lowest. DFT tried 2 of its lowest paths, and a lower one may exist. Moves between sites, of the spectators too, are taken to be faster than the step.", "known_errors": ["Against 15 barriers of small molecules on Ru, Rh, Ir and NiAl, derived from measurements (three are those of functionals that match molecular beams, one of them RPBE), the mean absolute error was 0.41 eV (46% of the mean size) in rev-vdW-DF2, 0.50 (55%) in r²SCAN+rVV10, 0.35 (39%) in optB88-vdW and 0.16 (18%) in RPBE. On average rev-vdW-DF2 put the 7 from the gas 0.56 eV (77%) too low, the 5 splittings on the surface 0.29 eV (31%) too low and the 3 recombinations 0.28 eV (22%) too high. In rev-vdW-DF2, 29 differences between them of over 0.2 eV (0.87 on average) were 58% off, and 86% had the right sign. So rev-vdW-DF2 missed our pass mark (0.2 eV and 25%, with differences under 50% off and 85% right in sign). RPBE met it. Trends between faces are barely tested. No measured case had a halogen, a precursor or a large ligand, or was on Mo or a silicide.", "In all 26 whole reactions that were checked against tabulated enthalpies (of metal halides, carbonyls and RuO₄), all four methods put the way from the gaseous precursor to the film too far uphill, by a mean 1.6 to 1.9 eV a molecule (47% to 57% of the mean size). Their spread doesn't show this error, and how it's shared among the steps is unknown.", "That check is of clean faces. Among spectators only two values were checked, water's binding among O on Ru and CO's barrier to burning among O on Rh (with 0.44 of a layer, against the measured 0.5), and the mean absolute error was 0.18 eV (20% of the mean size) in rev-vdW-DF2, 0.33 (37%) in r²SCAN+rVV10, 0.18 (21%) in optB88-vdW and 0.27 (30%) in RPBE. These are too few for a pass.", "A lower arrangement may exist. A fragment that is no step's reactant has seldom had such a start.", "Of 161 random states and tops on covered faces, a search twice as long from another seed found one lower by over 0.1 eV for 29 (18%), by 1.12 eV at most, and only a higher one for 25. It found one for 1 of the 2 that had none.", "In 14 random cases with no spin in the narrower cells, VASP's r²SCAN+rVV10 gave the saddles' heights over their two ends within 0.008 eV of this program's on average (1.0% of their mean size), and 0.04 eV at worst."], "outcome": "The top is a saddle that was converged on DFT's forces, with a negative curvature along its mode. DFT relaxations from its two sides gave the structures before and after it. Those could stop at 0.05 eV/Å, so either may be a shelf and no true minimum.", "top_above_the_reactants_eV": {"covered": {"rev-vdW-DF2": 0.19, "r²SCAN+rVV10": 0.16, "optB88-vdW": 0.23, "RPBE": 0.27, "range": "0.11 eV, 52% of their mean size (0.07 eV without RPBE)"}, "clean": {"rev-vdW-DF2": 0.16, "r²SCAN+rVV10": 0.18, "optB88-vdW": 0.18, "RPBE": 0.15}}, "top_above_the_free_molecule_eV": {"covered": {"rev-vdW-DF2": -3.1, "r²SCAN+rVV10": -3.69, "optB88-vdW": -2.97, "RPBE": -1.73, "range": "1.96 eV, 68% of their mean size (0.72 eV without RPBE)", "signs": "agree"}, "clean": {"rev-vdW-DF2": -3.5, "r²SCAN+rVV10": -4.06, "optB88-vdW": -3.31, "RPBE": -2.6}}, "rise_of_the_top_from_the_clean_face_eV": {"rev-vdW-DF2": 0.4, "r²SCAN+rVV10": 0.37, "optB88-vdW": 0.34, "RPBE": 0.87, "range": "0.53 eV, 107% of their mean size (0.06 eV without RPBE)", "signs": "agree"}, "entrance": "PET-MAD pressed the molecule through the layer onto the slab and lifted it off in several ways, and DFT relaxed only the highest point of the lowest one or two, with the height of its centre held and springs that keep its bonds from stretching far, which can raise it. A point whose layer then moved by over 0.8 Å is passed over, so the easiest way in may be lower. It lay 3.3 Å from the slab, and at -0.47 eV against the free molecule in rev-vdW-DF2. So no clear barrier over the gas was seen, but the potential may hide one further in. The layer moved by up to 0.6 Å in that relaxation, so a point further in may lie higher.", "rates": {"about": "By transition-state theory, at kT/h over the highest in free energy of the top and the two sides, with no tunnelling, diffusion or count of equivalent paths. Where two fragments meet, a constant is per site, and is to be multiplied by both coverages. The adsorbate's atoms vibrate harmonically on a rigid slab, with imaginary modes and those under 50 cm⁻¹ raised to that, which understates the entropy of what is loosely bound. They leave out the layer's own vibrations and the entropy of its arrangements. The products apart have no energy here, so no rise to them is counted.", "°C": [200, 300, 400], "forward": {"rev-vdW-DF2_zero_point_change_to_the_top_eV": -0.04, "rev-vdW-DF2_prefactor_over_the_top_at_300_°C_per_s": "6.1e+12", "log10_rate_constant_per_s": {"rev-vdW-DF2": [11.1, 11.4, 11.6], "r²SCAN+rVV10": [11.4, 11.7, 11.9], "optB88-vdW": [10.7, 11.1, 11.4], "RPBE": [10.3, 10.8, 11.1], "range": [1.1, 0.9, 0.8], "range_without_RPBE": [0.7, 0.6, 0.5]}}, "from_the_gas": {"about": "Of an ideal gas that is trapped at every collision, and then either leaves or takes this step, on 15 sites a nm². It assumes a free way to where the path begins, which may be a ready hole in the layer, so the real chance may be orders of magnitude lower.", "collisions_per_site_and_s_at_10_Pa": [8600.0, 7800.0, 7200.0], "log10_chance_per_collision_if_the_way_in_is_free": {"rev-vdW-DF2": [0.0, 0.0, 0.0], "r²SCAN+rVV10": [0.0, 0.0, 0.0], "optB88-vdW": [0.0, 0.0, 0.0], "RPBE": [0.0, 0.0, 0.0], "range": [0.0, 0.0, 0.0], "range_without_RPBE": [0.0, 0.0, 0.0]}}}, "in_rev-vdW-DF2": {"apart": {"AlH3(N(CH3)3)*": "Al to 1 Al and 2 Ir; H to 1 Ir (×2)", "H*": "H to 1 Ir"}, "along_the_path": {"before": {"eV_against_the_top_on_the_structures_mesh": -0.15, "parting_Al1–H17_Å": 2.01, "bonded": "Al to 1 Al and 2 Ir; H to 1 Ir (×2); H to 1 Al"}, "top": {"eV_against_the_top_on_the_structures_mesh": 0.0, "parting_Al1–H17_Å": 2.76, "bonded": "Al to 2 Al and 2 Ir; H to 1 Ir (×2); H to 1 Al"}, "after": {"eV_against_the_top_on_the_structures_mesh": -0.02, "parting_Al1–H17_Å": 3.05, "bonded": "Al to 1 Al and 2 Ir; H to 1 Ir; H to 1 Al; H to 2 Ir"}}, "at_the_top": {"bonds_to_the_slab_Å": {"Al1–Ir(s)": [2.41, 2.52], "Al1–Al(s)": [2.59, 3.17], "H15–Ir(s)": [1.67], "H16–Al(s)": [1.95], "H17–Ir(s)": [1.72]}, "own_bonds_Å": {"Al1–N6": 2.0, "C2–N6": 1.49, "N6–C7": 1.49, "N6–C11": 1.49, "Al1–H15": 1.89, "Al1–H16": 1.66}, "bader_charge_e": 0.86, "bader_charges_e": {"Al1": 2.16, "C2": 0.27, "N6": -1.16, "C7": 0.27, "C11": 0.27}, "work_function_eV": {"the_layer_alone": 5.23, "with_it": 3.42}, "wavenumbers_cm-1": "391i 65 67 96 140 161 178 219 254 275 277 288 309 401 403 417 467 553 679 797 879 953 967 974 1034 1084 1085 1219 1224 1226 1395 1398 1427 1432 1435 1437 1455 1458 1464 1531 1612 1855 2941 2943 2946 3028 3033 3044 3065 3067 3082", "to_the_nearest_spectators_Å": ["H9–F(l) 2.36", "H3–F(l) 2.45", "H16–P(l) 2.83"], "structure_Å": "Al1 0.00 0.00 1.81; C2 -0.04 0.97 4.49; H3 0.49 1.85 4.11; H4 -1.12 1.12 4.36; H5 0.20 0.84 5.56; N6 0.39 -0.25 3.75; C7 1.85 -0.47 3.96; H8 2.04 -0.68 5.03; H9 2.19 -1.33 3.36; H10 2.41 0.42 3.66; C11 -0.38 -1.43 4.22; H12 -0.20 -1.57 5.30; H13 -0.07 -2.32 3.67; H14 -1.45 -1.25 4.05; H15 1.35 1.31 1.56; H16 -1.30 1.03 1.95; H17 -1.56 -2.14 1.03; Al(s) -1.45 1.18 0.01; Al(s) 2.14 -1.39 -0.07; Ir(s) -0.47 -1.42 -0.08; Ir(s) 1.26 1.08 -0.09; F(l) 3.73 -3.09 3.09; F(l) 2.52 2.87 3.17; P(l) -4.12 0.95 2.14"}}, "doubts": ["Some of these results are doubtful; see the notes after them."], "notes_on_the_results": {"doubts": ["On PET-MAD 9 of 56 starts of AlH3(N(CH3)3)* broke up, so it may split where it reaches the slab, as most of those starts put it in a ready hole in the layer. Its state is only the lowest that stayed whole.", "On PET-MAD 23 of 112 starts of AlH3(N(CH3)3)* on the clean face broke up, so it may split as it lands. Its state is only the lowest that stayed whole."]}, "run_times": ["a search for a fragment's layers with the learned potential PET-MAD (96 atoms): 1,671 s on 16 vCPUs (AMD EPYC).", "anneals by molecular dynamics, and relaxations with a learned potential, and not DFT (76 atoms): 103 s on one shared H100.", "relaxations with a learned potential, and not DFT (76 atoms): 1 s on one shared H100.", "rev-vdW-DF2 relaxation of a slab in our DFT code, 5 runs (76 atoms): 43 to 93 s each on 16 vCPUs (AMD EPYC, Intel Xeon).", "rev-vdW-DF2 single point on a slab in our DFT code, with a search for lower electronic states, 4 runs (76 to 93 atoms): 69 to 382 s each on 16 vCPUs (AMD EPYC, Intel Xeon).", "a search for a fragment's poses with the learned potential PET-MAD (81 atoms): 1,036 s on 16 vCPUs (Intel Xeon).", "a search for a step's saddles with the learned potential PET-MAD, 2 runs (81 to 93 atoms): 517 to 798 s each on 16 vCPUs (AMD EPYC, Intel Xeon).", "a search for a fragment's poses among spectators with the learned potential PET-MAD (93 atoms): 949 s on 16 vCPUs (AMD EPYC).", "rev-vdW-DF2 search for a saddle and its ends in our DFT code, with the learned potential PET-MAD choosing the steps, 3 runs (93 atoms): 398 to 1,415 s each on 16 vCPUs (Intel Xeon).", "r²SCAN+rVV10 single point on a slab in our DFT code, with a search for lower electronic states, 2 runs (76 to 93 atoms): 195 to 322 s each on 16 vCPUs (Intel Xeon).", "optB88-vdW single point on a slab in our DFT code, with a search for lower electronic states, 2 runs (76 to 93 atoms): 57 to 63 s each on 16 vCPUs (Intel Xeon).", "RPBE single point on a slab in our DFT code, with a search for lower electronic states, 2 runs (76 to 93 atoms): 50 to 98 s each on 16 vCPUs (Intel Xeon).", "rev-vdW-DF2 force constants of an adsorbate by finite differences in our DFT code, 3 runs (93 atoms): 355 to 1,153 s each on 16 vCPUs (AMD EPYC, Intel Xeon)."]}